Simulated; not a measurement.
{"formula": "YMgInS4", "space_group": "Imma", "property": "point defect", "of": {"defect": "Li on Mg's site"}, "method": {"name": "r²SCAN supercell at one k-point, searched from several starting structures in PBEsol, corrected for its size, and set against HSE06's band edges", "program": "VASP 6.6.1, with our DFT code for the band edges and the permittivity, and pydefect 0.10.1 for the correction", "known_error": "Twenty-four acceptors' levels were 0.26 eV from measured ones on average, and mostly too deep, and localised holes were up to 0.8 eV too deep; formation energies were 0.5 eV off for Schottky and Frenkel pairs, nearly all in halides, and a like calculation of neutral oxygen vacancies was 0.8 eV off."}, "notes": ["Charges from +3 to −1 were calculated, in a supercell of 56 atoms whose images lie 11.0 Å apart. There, at one mean-value k-point, away from Γ, VASP relaxed 18 defect structures with PBEsol, and then, with r²SCAN, the best at each charge that the defect held. A relaxation stops, often at its first step in the second functional, once it is predicted to gain under 4 meV more in the first or 8 meV in the second, and that gain is counted. One that runs out of steps may have up to 50 meV left. The size correction (after Kumagai and Oba) uses a static permittivity of 12.4 to 12.7 by axis.", "This Li has no valence electron left to give once the defect's charge is −1, so at +3 the further holes are on the host's atoms. Only the nearest neighbours are listed, so longer bonds may be left out.", "The remaining notes are on the crystal's structure and ground state.", "The gap in r²SCAN is typically 20 to 30% too narrow, by our tests."], "values": {"host_band_gap_eV": 1.72, "stable_charges": [3, 0, -1], "transition_levels": [{"charges": "+3/0", "above_valence_band_eV": 0.46, "below_conduction_band_eV": 1.26}, {"charges": "0/-1", "above_valence_band_eV": 0.61, "below_conduction_band_eV": 1.11, "kind": "hole localised at the defect"}], "formation_energy_with_fermi_level_at_valence_band_top_eV": {"+3": -0.03, "+1": 1.47, "0": 1.36, "-1": 1.97}, "formation_energy_with_fermi_level_in_mid_gap_eV": 1.11, "growth_for_these_energies": {"favours_the_defect": "most", "chemical_potentials_from_elements_at_0_K_eV": {"Li": -2.55, "Mg": -3.35}, "in_equilibrium_with": ["the phases into which the crystal would decompose, in its place", "elemental S", "solid MgS from the Materials Project", "solid MgIn₂S₄ from the Materials Project", "solid LiInS₂ from the Materials Project"]}, "unpaired_electrons": {"+3": 0, "0": 1, "-1": 0}, "capture_of_a_carrier": {"charge_before": 0, "captures": "electron", "zero_phonon_line_eV": 1.11, "relaxation_energy_eV": 0.65, "mean_phonon_energy_meV": 25, "huang_rhys_factor": 25.6, "classical_barrier_to_nonradiative_capture_eV": 0.08, "emission_peak_if_radiative_eV": 0.45, "emission_width_at_300_K_eV": 0.45}}, "structure": {"cell": {"a": 7.718, "b": 7.772, "c": 10.917}, "sites": [["Y", "4a", 0, 0, 0], ["Mg", "4c", 0.25, 0.25, 0.25], ["In", "4e", 0, 0.25, 0.6317], ["S", "8h", 0, 0.0213, 0.2485], ["S", "8i", 0.2446, 0.25, 0.0089]], "relaxed_in": "r²SCAN", "starting_structure": "a calculated one from the Alexandria database"}, "ground_state": {"method": "r²SCAN", "program": "our DFT code", "energy_above_hull_meV_per_atom": 28, "magnetic_order": "none"}, "notes_on_the_results": {"notes": ["Aligned by the mean electrostatic potential, HSE06's valence-band top lies 0.41 eV below r²SCAN's, and its conduction-band bottom 0.10 eV above r²SCAN's, whose gap is 1.21 eV with the supercell's settings. Unless it is said below, a deep level stays put while those edges move, so its depth changes by that edge's shift.", "The level (+3/0) takes more than one electron at once (negative U), and there the charge +2 lies at most 0.92 eV higher (as 0 with free holes) and +1 lies 0.57 eV higher. At the level (0/−1) the hole is localised on a single S (one with 1 In, 1 Li, 1 Mg and 1 Y neighbours). Its energy is taken from the orbital that it empties, in the distorted cell with that orbital filled, since r²SCAN would spread it out, and moves with the valence-band top from r²SCAN to HSE06.", "At a charge of −1, it has 6 S at 2.61 to 2.70 Å, where Mg had 6 S at 2.63 Å. At a charge of +3, it has 4 S at 2.30 to 2.44 Å, where Mg had 6 S at 2.63 Å (of which 2 S are now 3.50 to 3.57 Å away), and lies 1.2 Å off the site, and one S atom has moved 2.1 Å towards the defect's site, and two S have formed a bond of 2.06 Å. At a charge of 0 the defect has the localised hole. 65% of its orbital is on one S, with 12% on another S nearby. The first S's bond to In, of 2.46 Å, lengthens by 0.07 Å, its bond to Mg, of 2.60 Å, lengthens by 0.12 Å, its bond to Y, of 2.68 Å, lengthens by 0.17 Å, and its bond to Li, of 2.68 Å, lengthens by 0.54 Å. The S moves 0.34 Å relative to those neighbours.", "At a charge of +1 it or the atoms near it can rearrange, but the best such structure that was found misses being stable by 0.57 eV where it comes nearest: it has 6 S at 2.47 to 3.00 Å, where Mg had 6 S at 2.63 Å, and lies 0.5 Å off the site, and 2 In atoms have moved 0.8 to 0.9 Å away from the defect's site, and two S have formed a bond of 2.13 Å.", "These energies put the crystal 28 meV per atom above its competing phases of other formulas, which is within the functional's error, so it is taken as level with them, which narrows the chemical potentials' range or fixes them.", "At a charge of 0 the defect can capture an electron from the conduction-band bottom, which frees 1.11 eV. The atoms then move, by 3.6 amu^½ Å in mass-weighted distance, and give 0.65 eV to phonons, so the emission peaks at 0.45 eV. Of that relaxation, 0.17 eV is the correction for the cell's size, mostly for the ions' polarisation beyond it. The motion and its forces are only those within the cell. By the forces that set off that motion, the phonons' mean energy is 25 meV, and so the Huang–Rhys factor is 26. That makes the band 0.30 eV wide at half its height in the cold, and 0.45 eV at 300 K. The two states' parabolas cross 0.08 eV up, which is the classical barrier to capture without light. Any error in HSE06's gap passes into these energies. Stiff modes rule the phonons' mean energy, so the Huang–Rhys factor is a lower bound. In our tests in GaN, this method's emission peaks were 0.15 to 0.9 eV too low.", "With the Fermi level less than 0.01 eV above the valence-band top its energy is below zero, so it would form until it had pushed the Fermi level back."]}, "run_times": {"this_property": ["Our DFT code, r²SCAN single point (14 atoms, 3×3×3 k-mesh): 11 s on 4 vCPUs (Intel Xeon).", "Our DFT code, HSE06 single point (14 atoms, 48 k-points): 53 s on 16 vCPUs (Intel Xeon).", "Our DFT code, r²SCAN single point with band energies (14 atoms, 4×4×4 k-mesh, bands at 4 k-points): 18 s on 4 vCPUs (Intel Xeon).", "Our DFT code, r²SCAN DFPT Γ-point phonons, permittivity and Born charges with their ground state (14 atoms, 4×4×4 k-mesh, 5×5×5 k-mesh for the density and further k-points of its own for the field's response): 68 s on 16 vCPUs (AMD EPYC).", "pydefect, finite-size charge corrections, 23 runs: 2 to 3 s each on 4 vCPUs (Intel Xeon), summing to 48 s.", "Its runs, timed or not, include those on the perfect crystal, and any on an element, but not those behind its hull of competing phases."]}}